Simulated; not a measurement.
{"property": "hyperfine couplings of a paramagnetic defect, as ESR and ENDOR would see them", "host": "cubic BN", "formula": "BN", "defect": "a vacancy of B", "symbol": "v_B", "charge": -2, "spin_S": "1/2", "method": "Every coupling is calculated by DFT, and not measured, in the plane-wave PAW program VASP 6.6.1 (a patched build), with the tensors as in Szász, Hornos, Marsman and Gali (Phys. Rev. B 88, 075202). Each is under its method's name: the screened hybrid HSE06; DD-PBE0, an unscreened hybrid with a share of 1/ε∞ = 0.224 of exact exchange (with ε∞ from r²SCAN in our DFT code); the meta-GGA r²SCAN; or the GGA PBEsol. With less exact exchange a trapped carrier tends to spread further. The cell has 216 sites, on r²SCAN's lattice from our DFT code, with the Γ point alone, a cutoff of 400 eV and the PAW files B and N. The starting structure and the spin came from an earlier search over sites, shapes and spins, in r²SCAN and HSE06 in our DFT code. HSE06 relaxed it at that spin, aiming at forces under 0.05 eV/Å. Each method was then made self-consistent at that one structure and spin, from HSE06's orbitals. The contact term includes VASP's perturbative term for the core's polarisation at B and N, which VASP finds with a GGA's potential in every method. The calculation is scalar-relativistic, with no spin–orbit coupling, and so has no g shift and no orbital term. It has no vibrations either. Nuclear spins, moments and abundances are from EasySpin's table, after Stone (IAEA INDC(NDS)-0658 and 0650).", "lab_check": "For nuclei other than transition-metal guests' own, the method passed its check against 73 measured couplings of 45 centres: HSE06's median error in a coupling's size was 7%, with 65 within 30%. DD-PBE0's was 7%, r²SCAN's 10% and PBEsol's 19%. HSE06's median error in 16 measured quadrupole couplings' sizes was 8%, and 58 of 71 centres had the point group of their source's model. Signs weren't checked, and many of the measured values were read from abstracts or from others' tables. Another 8 measured centres have no finished calculation.", "known_error": "In tests in HSE06 on a few centres, the largest coupling of the atom with the most spin changed by up to 7% in a cell twice as large (5 centres, in SiC, AlN, Si₃N₄ and HfO₂), by up to 3% with a higher cutoff and finer grids (9 centres), and by under 1% when relaxed further (10). In the first two of those tests, weaker couplings changed by up to 11% and 6%. All of those were at the Γ point. For five more centres in smaller cells of InGaZnO₄, In₂O₃ and ZnO, three of them at a mean-value point, the higher cutoff and finer grids changed none by over 4%. In narrower gaps the spin reaches further, and the errors are larger: for Se⁺ in Si, in PBEsol, 512 sites on a mesh changed the nearest Si's coupling by about 20%, and a weaker one by over a factor of two. Each PAW file was tested on a few small radicals or free ions, against all-electron X2C in PySCF in the same functional, with the coupling's operator by our own code. Each isotope below has VASP's error in a for the worst test with s-like spin, and for the worst with pure p or d spin, whose a comes from polarisation alone, where there was such a test. Those errors are percentages of the all-electron HSE06 value, and a positive one lies on the side away from zero. With p or d spin, much of r²SCAN's and PBEsol's difference from HSE06 in a is this error in the core's treatment, so b and the atoms' spins compare the functionals more fairly. The field gradients weren't tested in that way. Quadrupole couplings of B, Zn, Ga, Ge and In may be somewhat off. Searching 61 defects again, with three times the random moves, found a lower state at 7 of their 183 stable charges (4%).", "definitions": "Couplings are for H = S·A·I, with the state's whole spin S, and include the sign of the isotope's magnetic moment. The isotropic part a is the contact term. The axial part b is half of the dipolar principal value of largest size, so an axial tensor has a + 2b along its axis and a − b across it. At g = 2, 28.0 MHz splits a line by 1 mT. Vzz is the electric field gradient's principal value of largest size, and η is |Vxx − Vyy|/|Vzz|. In the methods other than HSE06, b and Vzz are from the principal values whose axes lie nearest to HSE06's. An atom's spin is the net spin, in electrons, of all the space that is nearer to it than to any other atom, so a vacancy's is shared among its neighbours. The parts by angular momentum are those within its PAW sphere, which misses much of a diffuse orbital and can take in some of a neighbour's. Places are in Å from the defect's middle. They and the axes are in the Cartesian frame of the primitive cell below. A small v is a vacancy.", "notes": ["In PBEsol a level is partly filled, or a filled one lies above an empty one, so there the state isn't a gapped ground state at this spin."], "structure_in_HSE06": {"in_words": "A 4-fold site of B is empty.", "atoms_as_element_x_y_z_spin": ["N 0.97 -0.97 -0.99 0.05", "N 0.97 0.99 0.97 0.05", "N -0.99 -0.97 0.97 0.05", "N -0.99 0.99 -0.99 0.68"]}, "spin_on_all_atoms_by_element": {"HSE06": {"B": -0.02, "N": 1.02}, "DD-PBE0": {"B": -0.01, "N": 1.01}, "r²SCAN": {"B": -0.03, "N": 1.02}, "PBEsol": {"B": 0.02, "N": 0.98}}, "isotopes": {"¹⁴N": {"I": "1", "γ/2π_MHz/T": 3.078, "Q_barn": 0.02044, "natural_abundance_percent": 99.632, "tests_on_radicals": {"with s-like spin": {"all_electron_a_in_HSE06_MHz": 127, "VASP's_error_percent": {"HSE06": 2, "r²SCAN": 13, "PBEsol": 5}}, "with pure p spin": {"all_electron_a_in_HSE06_MHz": 26.2, "VASP's_error_percent": {"HSE06": 6, "r²SCAN": 67, "PBEsol": 22}}, "VASP's_error_in_b_in_HSE06_percent": 3}}, "¹¹B": {"I": "3/2", "γ/2π_MHz/T": 13.663, "Q_barn": 0.04059, "natural_abundance_percent": 80.1, "tests_on_radicals": {"with s-like spin": {"all_electron_a_in_HSE06_MHz": 375, "VASP's_error_percent": {"HSE06": 1, "r²SCAN": 2, "PBEsol": 4}}, "with pure p spin": {"all_electron_a_in_HSE06_MHz": -22.0, "VASP's_error_percent": {"HSE06": 99, "r²SCAN": -81, "PBEsol": 5}}, "VASP's_error_in_b_in_HSE06_percent": 2}}}, "about_the_shells": "No symmetry was imposed on the runs. The approximate point group has those of the crystal's operations that keep the nearby atoms within 0.07 Å (0.2 Å in a flexible network, if its bonds match), and the main spins and their couplings within 15%, in HSE06 or on a mesh if one was run. Spins and tensors are averaged over it, since the supercell and its k-point often have less symmetry than the defect. Where they split like nuclei by more than that, the group found is too low. A shell is the nuclei of one element that lie about as far from the defect's middle and whose principal values match within about 5% of the largest, by symmetry or by chance. Its values are their mean, and its place, neighbours and axis are those of one of them. Only the defect's own atoms, those with the most spin and the most strongly coupled are given, and none that lies nearly as close to the defect's image in the next cell. The values are for one frozen structure, whose spin can be gathered on fewer atoms than ESR finds. A real centre that hops or tunnels between like distortions shows their average, and one on another of the host's sites may differ.", "approximate_point_group": "C3v", "shells": [{"nucleus": "¹⁴N", "count": 1, "role": "the one with the most spin in HSE06", "place_Å": "-0.99 0.99 -0.99", "neighbours": "3 B at 1.52 Å", "spin_on_each_atom": {"HSE06": 0.676, "DD-PBE0": 0.665, "r²SCAN": 0.624, "PBEsol": 0.433}, "spin_in_its_sphere_in_HSE06": {"s": 0.029, "p": 0.482}, "isotropic_a_MHz": {"HSE06": 58.4, "DD-PBE0": 56.6, "r²SCAN": 71.1, "PBEsol": 31.7}, "core's_part_of_a_in_HSE06_MHz": -35.7, "axial_b_MHz": {"HSE06": 36.1, "DD-PBE0": 35.6, "r²SCAN": 33.9, "PBEsol": 22.8}, "principal_values_in_HSE06_MHz": [131, 22.3, 22.3], "axis_of_b_in_HSE06": "0.58 -0.58 0.58", "quadrupole_coupling_eQVzz/h_MHz": {"HSE06": 2.64, "DD-PBE0": 2.55, "r²SCAN": 2.13, "PBEsol": 0.33}, "η_in_HSE06": 0.0}, {"nucleus": "¹¹B", "count": 3, "place_Å": "-1.80 -0.02 -1.80", "from_the_nearest_atom_with_the_most_spin_Å": 1.52, "neighbours": "4 N at 1.52 to 1.59 Å", "spin_on_each_atom": {"HSE06": -0.007, "DD-PBE0": -0.006, "r²SCAN": -0.009, "PBEsol": 0.0}, "spin_in_its_sphere_in_HSE06": {"s": -0.004, "p": -0.013}, "isotropic_a_MHz": {"HSE06": -19.3, "DD-PBE0": -18.7, "r²SCAN": -21.3, "PBEsol": -10.2}, "core's_part_of_a_in_HSE06_MHz": 2.14, "axial_b_MHz": {"HSE06": 2.97, "DD-PBE0": 2.93, "r²SCAN": 2.66, "PBEsol": 1.93}, "principal_values_in_HSE06_MHz": [-22.7, -22.0, -13.4], "axis_of_b_in_HSE06": "0.51 0.70 0.51", "quadrupole_coupling_eQVzz/h_MHz": {"HSE06": 0.53, "DD-PBE0": 0.53, "r²SCAN": 0.57, "PBEsol": 0.57}, "η_in_HSE06": 0.53}, {"nucleus": "¹⁴N", "count": 3, "place_Å": "-2.72 0.90 -2.72", "from_the_nearest_atom_with_the_most_spin_Å": 2.44, "neighbours": "4 B at 1.56 to 1.59 Å", "spin_on_each_atom": {"HSE06": 0.04, "DD-PBE0": 0.04, "r²SCAN": 0.041, "PBEsol": 0.031}, "spin_in_its_sphere_in_HSE06": {"s": 0.003, "p": 0.03}, "isotropic_a_MHz": {"HSE06": 8.39, "DD-PBE0": 8.25, "r²SCAN": 8.89, "PBEsol": 5.64}, "core's_part_of_a_in_HSE06_MHz": -2.3, "axial_b_MHz": {"HSE06": 2.55, "DD-PBE0": 2.54, "r²SCAN": 2.6, "PBEsol": 1.9}, "principal_values_in_HSE06_MHz": [13.5, 5.88, 5.8], "axis_of_b_in_HSE06": "0.67 -0.32 0.67", "quadrupole_coupling_eQVzz/h_MHz": {"HSE06": 0.09, "DD-PBE0": 0.09, "r²SCAN": 0.07, "PBEsol": -0.1}}, {"nucleus": "¹⁴N", "count": 3, "place_Å": "0.97 -0.97 -0.99", "from_the_nearest_atom_with_the_most_spin_Å": 2.77, "neighbours": "3 B at 1.47 to 1.48 Å", "spin_on_each_atom": {"HSE06": 0.049, "DD-PBE0": 0.051, "r²SCAN": 0.06, "PBEsol": 0.104}, "spin_in_its_sphere_in_HSE06": {"s": 0.003, "p": 0.036}, "isotropic_a_MHz": {"HSE06": 5.74, "DD-PBE0": 5.66, "r²SCAN": 6.54, "PBEsol": 8.48}, "core's_part_of_a_in_HSE06_MHz": -2.61, "axial_b_MHz": {"HSE06": 2.87, "DD-PBE0": 2.96, "r²SCAN": 3.4, "PBEsol": 5.21}, "principal_values_in_HSE06_MHz": [11.5, 2.87, 2.86], "axis_of_b_in_HSE06": "0.67 -0.67 -0.32", "quadrupole_coupling_eQVzz/h_MHz": {"HSE06": -3.03, "DD-PBE0": -3.01, "r²SCAN": -2.94, "PBEsol": -2.31}, "η_in_HSE06": 0.03}, {"nucleus": "¹¹B", "count": 3, "place_Å": "0.00 3.61 -3.61", "from_the_nearest_atom_with_the_most_spin_Å": 3.83, "neighbours": "4 N at 1.56 Å", "spin_on_each_atom": {"HSE06": 0.004, "DD-PBE0": 0.004, "r²SCAN": 0.004, "PBEsol": 0.003}, "spin_in_its_sphere_in_HSE06": {"p": 0.002}, "isotropic_a_MHz": {"HSE06": 1.79, "DD-PBE0": 1.8, "r²SCAN": 1.78, "PBEsol": 1.44}, "core's_part_of_a_in_HSE06_MHz": -0.37, "axial_b_MHz": {"HSE06": 0.84, "DD-PBE0": 0.84, "r²SCAN": 0.85, "PBEsol": 0.64}, "principal_values_in_HSE06_MHz": [3.47, 0.95, 0.94], "axis_of_b_in_HSE06": "0.54 0.60 -0.60", "quadrupole_coupling_eQVzz/h_MHz": {"HSE06": 0.06, "DD-PBE0": 0.06, "r²SCAN": 0.07, "PBEsol": 0.1}}, {"nucleus": "¹¹B", "count": 3, "place_Å": "-3.61 1.80 -1.80", "from_the_nearest_atom_with_the_most_spin_Å": 2.86, "neighbours": "4 N at 1.56 to 1.57 Å", "spin_on_each_atom": {"HSE06": -0.002, "DD-PBE0": -0.002, "r²SCAN": -0.002, "PBEsol": -0.001}, "spin_in_its_sphere_in_HSE06": {"p": -0.001}, "isotropic_a_MHz": {"HSE06": -2.14, "DD-PBE0": -2.09, "r²SCAN": -2.66, "PBEsol": -1.34}, "core's_part_of_a_in_HSE06_MHz": 0.23, "axial_b_MHz": {"HSE06": 0.79, "DD-PBE0": 0.78, "r²SCAN": 0.75, "PBEsol": 0.55}, "principal_values_in_HSE06_MHz": [-3.17, -2.7, -0.55], "axis_of_b_in_HSE06": "0.94 -0.24 0.24", "quadrupole_coupling_eQVzz/h_MHz": {"HSE06": 0.08, "DD-PBE0": 0.08, "r²SCAN": 0.09, "PBEsol": 0.1}}, {"nucleus": "¹¹B", "count": 6, "place_Å": "1.78 1.78 0.03", "from_the_nearest_atom_with_the_most_spin_Å": 3.06, "neighbours": "4 N at 1.47 to 1.60 Å", "spin_on_each_atom": {"HSE06": -0.002, "DD-PBE0": -0.001, "r²SCAN": -0.002, "PBEsol": 0.0}, "spin_in_its_sphere_in_HSE06": {"p": -0.001}, "isotropic_a_MHz": {"HSE06": -2.12, "DD-PBE0": -2.14, "r²SCAN": -2.82, "PBEsol": -2.75}, "core's_part_of_a_in_HSE06_MHz": 0.21, "axial_b_MHz": {"HSE06": 0.68, "DD-PBE0": 0.67, "r²SCAN": 0.65, "PBEsol": 0.65}, "principal_values_in_HSE06_MHz": [-3.0, -2.59, -0.76], "axis_of_b_in_HSE06": "0.90 0.43 0.13", "quadrupole_coupling_eQVzz/h_MHz": {"HSE06": -1.38, "DD-PBE0": -1.38, "r²SCAN": -1.39, "PBEsol": -1.24}, "η_in_HSE06": 0.08}, {"nucleus": "¹¹B", "count": 3, "place_Å": "1.77 -1.77 -0.03", "from_the_nearest_atom_with_the_most_spin_Å": 4.02, "neighbours": "4 N at 1.48 to 1.61 Å", "spin_on_each_atom": {"HSE06": 0.002, "DD-PBE0": 0.003, "r²SCAN": 0.003, "PBEsol": 0.003}, "spin_in_its_sphere_in_HSE06": {"p": 0.001}, "isotropic_a_MHz": {"HSE06": 0.22, "DD-PBE0": 0.26, "r²SCAN": -0.29, "PBEsol": -1.14}, "core's_part_of_a_in_HSE06_MHz": -0.1, "axial_b_MHz": {"HSE06": 0.71, "DD-PBE0": 0.72, "r²SCAN": 0.8, "PBEsol": 0.88}, "principal_values_in_HSE06_MHz": [1.64, -0.62, -0.35], "axis_of_b_in_HSE06": "-0.58 0.58 -0.56", "quadrupole_coupling_eQVzz/h_MHz": {"HSE06": -1.28, "DD-PBE0": -1.28, "r²SCAN": -1.29, "PBEsol": -1.17}, "η_in_HSE06": 0.23}], "agreement_between_methods": {"about": "Each is against HSE06. The overlap is 1 − Σ|s − s′|/Σ(|s| + |s′|) over all atoms, and is 1 where their spins are the same. The counts and the mean are over the shells above that have a principal value of 5 MHz or more in HSE06, and the mean is of the changes' sizes, in the principal value whose axis lies nearest to that of HSE06's largest. DD-PBE0 has nearly HSE06's share of exact exchange in this host, so their agreement is little test.", "DD-PBE0": {"overlap_of_the_atoms'_spins": 0.99, "shells_with_the_same_sign_of_a": "4 of 4", "same_strongest_shell": true, "mean_change_in_the_largest_principal_value_percent": 2}, "r²SCAN": {"overlap_of_the_atoms'_spins": 0.94, "shells_with_the_same_sign_of_a": "4 of 4", "same_strongest_shell": true, "mean_change_in_the_largest_principal_value_percent": 9}, "PBEsol": {"overlap_of_the_atoms'_spins": 0.74, "shells_with_the_same_sign_of_a": "4 of 4", "same_strongest_shell": true, "mean_change_in_the_largest_principal_value_percent": 45}}, "host_crystal": {"space_group": "F-43m", "primitive_cell_Å": ["1.8049 -1.8049 0.0000", "-1.8049 0.0000 -1.8049", "1.8049 1.8049 0.0000"], "supercell_matrix": [[-3, 0, 3], [-3, 0, -3], [-3, -6, -3]], "nearest_image_Å": 10.8}, "run_times": ["a rough start in PBEsol or PBEsol+U, an HSE06 relaxation, and the couplings in HSE06 and then in the three other methods, in VASP (215 atoms): 2,371 s on 16 vCPUs (AMD EPYC)."]}